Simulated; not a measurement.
{"formula": "Ca2SnTe3", "space_group": "Immm", "property": "lattice thermal conductivity", "of": {"temperature_K": 600}, "method": {"name": "the phonons' Boltzmann equation with three-phonon, four-phonon and isotope scattering, and wave-like tunnelling between branches, on forces from r²SCAN+rVV10", "program": "The DFT code, phono3py 4.13 and FourPhonon 1.3, with our own scripts for the force constants", "known_error": "In our tests near 300 K, some in PBEsol, crystals that were too anharmonic for this method or had imaginary modes came out at 0.3 to 4 times the measured value."}, "notes": ["The crystal is taken as perfectly ordered, and any mixing of its elements on one kind of site, as in a solid solution, would usually lower the conductivity, and greatly if their masses differ widely.", "An element's sites are numbered in the order in which the structure lists them.", "Wavevectors q are in the reciprocal axes of the conventional cell.", "The values leave out spin–orbit coupling.", "The remaining notes are on the crystal's structure and ground state.", "The gap in r²SCAN+rVV10 is typically 20 to 30% too narrow, by our tests."], "caution": "Some of these results are doubtful; see the notes after them.", "structure": {"cell": {"a": 4.493, "b": 6.347, "c": 13.545}, "sites": [["Ca", "4i", 0, 0, 0.3342], ["Sn", "2a", 0, 0, 0], ["Te", "2d", 0.5, 0, 0.5], ["Te", "4j", 0.5, 0, 0.1673]], "relaxed_in": "r²SCAN+rVV10", "starting_structure": "a calculated one from the Alexandria database"}, "values": {"conductivity_W_per_m_K": null}, "ground_state": {"method": "r²SCAN+rVV10", "program": "dft", "energy_above_hull_meV_per_atom": 27, "magnetic_order": "none"}, "notes_on_the_results": {"notes": ["The conductivity isn't settled, since in displacements as large as thermal motion's at 600 K the cubic forces are 32.0% of the harmonic ones, and we trust force constants of the lattice at rest only up to 30%. The fitted force constants give no imaginary phonon.", "Its phonons' widths are on average 8.5% of their frequencies, where we trust this perturbation theory only up to 8%. Without four-phonon scattering, whose calculated rates are unsure once they are so high, the mean width would be 3.7%. The solution itself came to 1.25 W/(m K), as a mean over directions. That and the figures below may be far off, and count as no values. In our tests, crystals that were too anharmonic mostly came out at 0.4 to 0.9 times their measured conductivities, but CuI at 4 times. The force constants were fitted to the forces in 156 randomly displaced supercells, with Born charges found by perturbation theory with r²SCAN.", "By direction, the solution came to 1.07 W/(m K) along a, 1.68 along b and 1.01 along c.", "The heat capacity is 1.28 MJ/(m³ K). In displacements as large as classical thermal motion's, the cubic forces are 32% of the harmonic ones. The strongest bonds set that figure, which says little of a loosely held atom. Over all the modes, most of which carry little heat, the phonons' widths are on average 8.5% of their frequencies, and would be 3.7% without four-phonon scattering. Four-phonon collisions make 32% of the scattering of those that carry the heat.", "Half of the heat is carried by phonons below 47 cm⁻¹, and nine tenths below 87, in a spectrum that reaches 207 and whose widest gap runs from 122 to 147. Half is carried by free paths of over 6.1 nm, in modes that hold 3.4% of the heat capacity. Half is carried by phonons that are faster than 1.8 km/s, and half by those that live longer than 3.3 ps. These medians follow whichever modes still carry the heat, so more scattering can raise them.", "By frequency, in steps of 20 cm⁻¹ from zero, the shares of the heat are 18, 25, 23, 19, 10 and 2%, with 3% above 120. By branch, counted from the lowest at each wavevector, the first 6 carry 33, 20, 11, 6, 5 and 5%, and the other 12 together 20%.", "These are the 8 modes with the largest shares of the heat on this mesh of 2,210 wavevectors, each with its number of equivalent wavevectors, its frequency, speed and lifetime, and their joint share: branch 1 at q = (1/17, 1/13, 1/5), ×8, 14 cm⁻¹, 1.8 km/s, 58 ps, 2.3%; branch 2 at q = (1/17, 0, 1/5), ×4, 12 cm⁻¹, 1.9 km/s, 85 ps, 2.0%; branch 1 at q = (1/17, 0, 0), ×2, 8 cm⁻¹, 1.8 km/s, 170 ps, 2.0%; branch 2 at q = (0, 1/13, 0), ×2, 7 cm⁻¹, 1.8 km/s, 170 ps, 1.9%; branch 1 at q = (0, 1/13, 0), ×2, 7 cm⁻¹, 1.8 km/s, 160 ps, 1.7%; branch 1 at q = (1/17, 0, 1/5), ×4, 12 cm⁻¹, 1.7 km/s, 59 ps, 1.2%; branch 1 at q = (1/17, 2/13, 1/5), ×8, 19 cm⁻¹, 1.7 km/s, 34 ps, 1.0%; branch 1 at q = (0, 0, 1/5), ×2, 9 cm⁻¹, 1.8 km/s, 63 ps, 0.9%. The modes nearest Γ also stand for the longer waves that the mesh misses, so their shares, and those of the lowest frequencies, depend on the mesh. The four-phonon rates are sampled at random, so the lifetime and share of a mode that is scattered mostly that way can be far off.", "It would be 88% higher without four-phonon scattering, the same with one isotope of each element, and 4% lower by relaxation times, which treat every collision as resisting the flow. The rise without four-phonon scattering is more than those collisions' share suggests, partly since it rests on modes with little other scattering, which are sampled coarsely. Tunnelling between modes gives 20% of it, or 0.25 W/(m K), which is left out of the shares of the heat above. Our own correction for the longest sound waves, which phono3py's mesh samples poorly, gives 5% of the conductivity. In grains of 100 nm, whose walls scatter every phonon, it is 1.10 W/(m K), or 88% as much. That includes 0.25 W/(m K) of tunnelling, which was calculated again with the walls' scattering added to the modes' widths. Of the heat in those grains, tunnelling aside, half is carried below 52 cm⁻¹ and nine tenths below 90, and the lowest three branches carry 58%. With tunnelling, the conductivity within such a grain is 0.93 W/(m K) along a, 1.50 along b and 0.85 along c. Tunnelling isn't calculated again for the mean values without four-phonon scattering and with one isotope of each element, but is held at 0.25 W/(m K).", "By the fitted force constants, the lowest optical mode at Γ is 37 cm⁻¹, moving the atoms mostly along b, with 61% of its kinetic energy on Sn and 39% on Te (39% on Te1); and the lowest mode of the waves that double the cell, at the zone-boundary point q = (0, 0, 1), is 38 cm⁻¹, moving the atoms mostly along b, with 59% of its kinetic energy on Te (48% on Te1 and 11% on Te2) and 37% on Sn. Under 40 cm⁻¹ the fit can be off by tens of cm⁻¹, and can hide a weak instability. A mode can be low because its atoms are heavy, so these shares needn't show which atom is held most loosely.", "At 600 K its phonons are strongly damped. Heat then also shifts their frequencies, which is left out, and can change the value by a third or more.", "A separate calculation of its harmonic spectrum, by frozen waves, found no imaginary mode at its own wavevectors."]}, "run_times": {"this_property": ["Drawing of randomly displaced supercells: 1 s on 4 vCPUs (Intel Xeon).", "r²SCAN+rVV10 single point, 158 runs: from 8 s (24 atoms, 18 k-points) to 33 s (24 atoms, 3×3×3 k-mesh) on 16 vCPUs, summing to 41 min.", "r²SCAN+rVV10 single point, 2 runs (18 atoms, 18 k-points): 25 to 26 s each on 4 vCPUs (AMD EPYC).", "r²SCAN DFPT permittivity and Born charges with their ground state (6 atoms, 135 k-points, 540-point k-mesh for the density and further k-points of its own for the field's response): 52 s on 16 vCPUs (AMD EPYC).", "phono3py and FourPhonon, phonon Boltzmann transport with three-phonon scattering and randomly sampled four-phonon processes, after a fit of force constants to given forces (6 atoms, 2,210 three-phonon q-points): 5.7 min on 16 vCPUs (AMD EPYC).", "Together these used 13 vCPU-hours."]}}